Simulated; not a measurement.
{"formula": "Cr6(P3O10)(P2O7)2", "space_group": "P2_1/m", "property": "electric field gradients and quadrupole couplings", "method": {"name": "r²SCAN+U (U = 1 eV on Cr)", "program": "dft", "known_error": "In our tests on 74 crystals, none a known magnet or with a U, 83 quadrupole couplings lay typically 10% from the measured ones, but small ones can be far off, and in four salts with nearly degenerate d orbitals Fe's Mössbauer splittings were mostly 1.6 to 3 times too large."}, "notes": ["The gradients are for atoms at rest. Vzz is the tensor's principal value of largest size. A coupling is the size of eQVzz/h, for the isotope's tabulated quadrupole moment Q (Stone, IAEA, INDC(NDS)-0833, 2021). A site's number counts its element's sites in the structure's order.", "The gradients are those of the magnetic state, whose order, uneven filling of the orbitals or slight distortion can give a site a gradient or an asymmetry that the structure's symmetry forbids. Where it makes a site's atoms differ, the largest is given. An NQR line leaves out the hyperfine field of that order, which would split it.", "The remaining notes are on the crystal's structure and ground state.", "In our tests on oxides, the gap in r²SCAN with a U missed measured ones by 0.5 eV on average, and was about as often too wide as too narrow.", "r²SCAN+U can choose the wrong magnetic order, or give one to a crystal that really has none."], "caution": "Some of these results are doubtful; see the notes after them.", "structure": {"cell": {"a": 5.277, "b": 27.452, "c": 6.358, "beta": 106.69}, "sites": [["Cr", "4f", 0.1917, 0.1865, 0.3069], ["Cr", "4f", 0.1622, 0.5994, 0.0584], ["Cr", "4f", 0.2267, 0.0513, 0.7042], ["P", "2e", 0.6345, 0.25, 0.1283], ["P", "4f", 0.3304, 0.1723, 0.8428], ["P", "4f", 0.2744, 0.609, 0.6052], ["P", "4f", 0.3351, 0.0301, 0.2175], ["O", "2e", 0.445, 0.25, 0.2687], ["O", "2e", 0.9299, 0.25, 0.2434], ["O", "4f", 0.1435, 0.1732, 0.9861], ["O", "4f", 0.096, 0.6273, 0.7413], ["O", "4f", 0.1593, 0.0537, 1.0066], ["O", "4f", 0.1104, 0.5938, 0.3739], ["O", "4f", 0.2065, 0.194, 0.62], ["O", "4f", 0.2073, 0.0349, 0.398], ["O", "4f", 0.4117, 0.5214, 0.1762], ["O", "4f", 0.4621, 0.1231, 0.8394], ["O", "4f", 0.3877, 0.5589, 0.7254], ["O", "4f", 0.4153, 0.7051, 0.0295], ["O", "4f", 0.5039, 0.1423, 0.3964]], "relaxed_in": "r²SCAN+U (U = 1 eV on Cr)", "starting_structure": "a calculated one from the Materials Project"}, "values": {"sites": {"Cr1": {"Vzz_1e21_V_per_m2": 1.44, "asymmetry": 0.1, "isotope": "53Cr", "quadrupole_coupling_size_MHz": 5.23, "highest_NQR_line_MHz": 2.62}, "Cr2": {"Vzz_1e21_V_per_m2": -4.9, "asymmetry": 0.43, "isotope": "53Cr", "quadrupole_coupling_size_MHz": 17.8, "highest_NQR_line_MHz": 9.16}, "Cr3": {"Vzz_1e21_V_per_m2": 3.08, "asymmetry": 0.9, "isotope": "53Cr", "quadrupole_coupling_size_MHz": 11.2, "highest_NQR_line_MHz": 6.29}, "P1": {"Vzz_1e21_V_per_m2": -4.85, "asymmetry": 0.86}, "P2": {"Vzz_1e21_V_per_m2": 7.14, "asymmetry": 0.2}, "P3": {"Vzz_1e21_V_per_m2": 5.2, "asymmetry": 0.35}, "P4": {"Vzz_1e21_V_per_m2": 5.81, "asymmetry": 0.37}, "O1": {"Vzz_1e21_V_per_m2": 8.47, "asymmetry": 0.8, "Vzz_axis": "towards a neighbouring P", "isotope": "17O", "quadrupole_coupling_size_MHz": 5.24, "highest_NQR_line_MHz": 1.43}, "O2": {"Vzz_1e21_V_per_m2": -8.75, "asymmetry": 0.99, "isotope": "17O", "quadrupole_coupling_size_MHz": 5.42, "highest_NQR_line_MHz": 1.43}, "O3": {"Vzz_1e21_V_per_m2": 9.53, "asymmetry": 0.47, "Vzz_axis": "towards a neighbouring P", "isotope": "17O", "quadrupole_coupling_size_MHz": 5.9, "highest_NQR_line_MHz": 1.7}, "O4": {"Vzz_1e21_V_per_m2": 8.96, "asymmetry": 0.84, "Vzz_axis": "towards a neighbouring P", "isotope": "17O", "quadrupole_coupling_size_MHz": 5.54, "highest_NQR_line_MHz": 1.5}, "O5": {"Vzz_1e21_V_per_m2": 9.22, "asymmetry": 0.52, "Vzz_axis": "towards a neighbouring P", "isotope": "17O", "quadrupole_coupling_size_MHz": 5.71, "highest_NQR_line_MHz": 1.63}, "O6": {"Vzz_1e21_V_per_m2": 9.36, "asymmetry": 0.51, "Vzz_axis": "towards a neighbouring P", "isotope": "17O", "quadrupole_coupling_size_MHz": 5.8, "highest_NQR_line_MHz": 1.66}, "O7": {"Vzz_1e21_V_per_m2": 10.1, "asymmetry": 0.09, "Vzz_axis": "towards a neighbouring P", "isotope": "17O", "quadrupole_coupling_size_MHz": 6.28, "highest_NQR_line_MHz": 1.88}, "O8": {"Vzz_1e21_V_per_m2": 9.47, "asymmetry": 0.32, "Vzz_axis": "towards a neighbouring P", "isotope": "17O", "quadrupole_coupling_size_MHz": 5.86, "highest_NQR_line_MHz": 1.72}, "O9": {"Vzz_1e21_V_per_m2": 9.31, "asymmetry": 0.5, "Vzz_axis": "towards a neighbouring P", "isotope": "17O", "quadrupole_coupling_size_MHz": 5.76, "highest_NQR_line_MHz": 1.65}, "O10": {"Vzz_1e21_V_per_m2": 9.46, "asymmetry": 0.54, "Vzz_axis": "towards a neighbouring P", "isotope": "17O", "quadrupole_coupling_size_MHz": 5.86, "highest_NQR_line_MHz": 1.67}, "O11": {"Vzz_1e21_V_per_m2": 13.6, "asymmetry": 0.36, "Vzz_axis": "at 23° to its shortest bond (to P)", "isotope": "17O", "quadrupole_coupling_size_MHz": 8.4, "highest_NQR_line_MHz": 2.46}, "O12": {"Vzz_1e21_V_per_m2": 13.5, "asymmetry": 0.33, "Vzz_axis": "at 21° to its shortest bond (to P)", "isotope": "17O", "quadrupole_coupling_size_MHz": 8.34, "highest_NQR_line_MHz": 2.45}, "O13": {"Vzz_1e21_V_per_m2": 10.3, "asymmetry": 0.12, "Vzz_axis": "towards a neighbouring P", "isotope": "17O", "quadrupole_coupling_size_MHz": 6.37, "highest_NQR_line_MHz": 1.91}}}, "ground_state": {"method": "r²SCAN+U", "program": "dft", "energy_above_hull_meV_per_atom": 54, "magnetic_order": "antiferromagnetic"}, "notes_on_the_results": {"notes": ["By Löwdin's projections, O11's p orbital along the axis of Vzz holds 1.48 electrons, and the two across it 1.81 each on average; O12's p orbital along the axis of Vzz holds 1.48 electrons, and the two across it 1.81 each on average; O13's p orbital along the axis of Vzz holds 1.56 electrons, and the two across it 1.79 each on average. These counts move charge from anions to cations, so they compare only between sites with like neighbours, and to about 0.03 electron. In our tests such counts followed large changes of a gradient, but not always those of about 10%.", "Where the asymmetry is near 1, Vzz's sign and axis say little.", "The remaining notes are on the crystal's structure and ground state.", "The crystal's relaxation moved far from the starting structure.", "The electrons with a U may settle in several states, and this is the lowest that a search found in this cell."]}, "run_times": {"this_property": ["r²SCAN+U single point with electric field gradients (148 atoms, 54 k-points, spin-polarised): 4.9 min on 32 vCPUs (AMD EPYC).", "r²SCAN+U single point (148 atoms, 54 k-points, spin-polarised): 7.7 min on 32 vCPUs (AMD EPYC).", "Together these used 6.7 vCPU-hours."]}}